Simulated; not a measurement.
{"formula": "MgZnPtO4", "space_group": "Imma", "property": "electronic permittivity and Born charges", "method": {"name": "HSE06 perturbation theory, with the ions held, on the structure from r²SCAN", "program": "dft", "known_error": "In our tests of HSE06 on 19 crystals without moments, the electronic permittivity was typically 2% from the measured one, and at worst 35% too low."}, "notes": ["The indices and the reflectance, at normal incidence, hold well below the gap and above the vibrations, and the polarisability is by Clausius and Mossotti's relation. A single permittivity is a mean over directions, and the single index and the reflectance follow from the mean electronic permittivity. The principal indices are listed lowest first, and the birefringence is their spread.", "Tensors have x along a and y in the plane of a and b, and a Born tensor is that of the atom at its site's listed position, with a row for each direction of the field. An element's sites are numbered in the structure's order.", "The structure's stability wasn't tested in HSE06.", "The values leave out spin–orbit coupling.", "The remaining notes are on the crystal's structure and ground state.", "The gap of an oxide of Zn, Cd, In or tetravalent Sn in r²SCAN is often half the real one."], "caution": "Some of these results are doubtful; see the notes after them.", "values": {"electronic_permittivity": 4.48, "refractive_index": 2.12, "principal_refractive_indices": [1.953, 2.104, 2.28], "birefringence": 0.327, "reflectance_below_the_gap": 0.128, "electronic_polarisability_Å3_per_formula_unit": 9.85, "electronic_permittivity_tensor": [[3.81, 0, 0], [0, 5.2, 0], [0, 0, 4.42]], "born_charges_e": [{"site": "Mg", "mean": 2.01, "tensor": [[2.0, 0, 0.7], [0, 2.07, 0], [1.08, 0, 1.95]]}, {"site": "Zn", "mean": 2.34, "tensor": [[2.69, 0, 0], [0, 1.88, 0], [0, 0, 2.44]]}, {"site": "Pt", "mean": 2.79, "tensor": [[1.56, 0, 0], [0, 4.28, -0.01], [0, 0.03, 2.53]]}, {"site": "O1", "mean": -1.75, "tensor": [[-1.23, 0, 0], [0, -1.54, 0.15], [0, 0.17, -2.47]]}, {"site": "O2", "mean": -1.82, "tensor": [[-1.9, 0, 0.21], [0, -2.58, 0], [0.23, 0, -0.99]]}]}, "structure": {"cell": {"a": 5.913, "b": 6.125, "c": 8.488}, "sites": [["Mg", "4c", 0.25, 0.25, 0.25], ["Zn", "4e", 0, 0.25, 0.6479], ["Pt", "4a", 0, 0, 0], ["O", "8h", 0, 0.0215, 0.2384], ["O", "8i", 0.2263, 0.25, 0.0025]], "relaxed_in": "r²SCAN", "starting_structure": "a calculated one from the Alexandria database"}, "ground_state": {"method": "r²SCAN", "program": "dft", "energy_above_hull_meV_per_atom": 0, "magnetic_order": "none"}, "notes_on_the_results": {"notes": ["Where the gap without exact exchange is narrow or closed, as it is here, HSE06's electronic permittivity can be far off."]}, "run_times": {"this_property": ["HSE06 single point (14 atoms, 4×4×4 k-mesh): 17 s on 16 vCPUs (AMD EPYC).", "HSE06 DFPT permittivity and Born charges with their ground state (14 atoms, 4×4×4 k-mesh, further k-points of its own for the field's response): 72 s on 16 vCPUs (AMD EPYC).", "Together these used 24 vCPU-minutes."]}}